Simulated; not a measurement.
{"formula": "VNiIr2", "space_group": "P4/mmm", "property": "magnetocrystalline anisotropy and orbital moments", "method": {"name": "r²SCAN with spin–orbit coupling, in the projected form, by second variation, summed by tetrahedra, without the spins' canting", "program": "dft", "known_error": "On 20 ferromagnetic metals in our tests, given their measured structures and orders, it had the measured easy direction for 16 and the anisotropy constant within a factor of two for 10, but another order can reverse its sign. r²SCAN has no unique form for spins that can tilt. On 60 random magnets with small cells, in the DFT code but with smearing, older PAW data and coarser k-meshes, the spin–orbit part in its multicollinear form, which we trust less, differed from the projected form's by a median of 21%, and had the other sign for 6."}, "notes": ["In the calculated order, spins are opposed in all of the Ir–V pairs at 2.61 Å and in none of the Ir–Ir pairs at 2.69 Å. The real crystal's pattern can be another.", "With so heavy an element, second variation can be a third off a self-consistent result.", "The anisotropy is for 0 K, and includes the dipolar energy. We haven't tested the orbital moments against measurements."], "caution": "The crystal's structure or ground state is in some doubt; see the notes after the results.", "values": {"anisotropy_constant_MJ_per_m3": 1.18, "anisotropy_energy_meV_per_magnetic_atom": 0.095, "easy_axis": "c", "direction_is_clear_of_the_k_point_error": true, "spin_magnetisation_T": 0.07, "orbital_moments_μB": {"spins along c": {"V": -0.005, "Ni": 0.015, "Ir": 0.035}, "spins along a": {"V": -0.01, "Ni": -0.002, "Ir": 0.044}}}, "structure": {"cell": {"a": 3.81, "c": 3.569}, "sites": [["V", "1a", 0, 0, 0], ["Ni", "1c", 0.5, 0.5, 0], ["Ir", "2e", 0, 0.5, 0.5]], "relaxed_in": "r²SCAN", "starting_structure": "a calculated one from the Alexandria database"}, "ground_state": {"method": "r²SCAN", "program": "dft", "energy_above_hull_meV_per_atom": 38, "magnetic_order": "ferrimagnetic", "kind_of_order_is_decided_in_this_method": false}, "notes_on_the_results": {"notes": ["Spin–orbit coupling is added to the collinear state by second variation. In r²SCAN the spin moments within atomic spheres are V −0.46, Ni 0.39, Ir 0.23 μB. The magnetic atoms are taken to be those of V, Ni and Ir.", "The easy axis is c. Spins at right angles to it, along a, cost 0.095 meV per magnetic atom more, so K = 1.18 MJ/m³, to within about 0.18 from the k-points and how they are summed.", "In meV per magnetic atom, the energy along a less that along c is made of +0.101 from spin–orbit coupling in second variation with smearing, −0.006 from removing the smearing and +0.000 from the dipolar fields between the atoms (without a sample's shape). Half the change in each element's spin–orbit energy is V +0.005, Ni +0.009, Ir +0.051. That splits what two elements cause together equally between them, and would add up to the first part if second order were exact. Here the shares add up to +0.065, which is far from it, so they are at best a rough guide to which element causes the anisotropy.", "Orbital moments are means over a site's atoms, projected on orthogonalised (Löwdin) atomic orbitals, in second variation, and positive where parallel to the atom's spin.", "The anisotropy field 2|K|/M would be 40.0 T and the hardness 16.44, but no field, magnetic hardness or energy product is given as a value where μ₀M is under 0.2 T.", "The dipolar part is summed over the spin density of the run without spin–orbit coupling. It leaves out each atom's field on itself, taking an atom to be all the points that lie nearest to it.", "In its projected form, r²SCAN sees the spin density only along the direction that is being tested, so a tilt of the spins away from that direction has no exchange field. Symmetry lets the spins cant when they lie along some of these directions. The projected form leaves out the energy of that canting, which can exceed the whole anisotropy, and reverse its sign.", "The finest k-mesh has 18,522 points. The directions' energies are summed on it by tetrahedra, which have no smearing but converge more slowly with the k-mesh. The density, the spin and orbital moments and the elements' shares have a Gaussian smearing of 0.1 eV. The PAW data and the cutoff, of 627 eV, are the defaults of the DFT code.", "The remaining notes are on the crystal's structure and ground state.", "Another structure of this formula, one built by analogy with a form of VCo₂Ni, in space group R-3m, lies 24 meV per atom below the crystal.", "The magnetic order is undecided, since the lowest states are too close to rank with confidence. DFT often gives a metal weak moments that the real one lacks, so this one's may not be real."]}, "run_times": {"this_property": ["r²SCAN single point (4 atoms, 686 k-points, spin-polarised): 31 s on 4 vCPUs (Intel Xeon).", "NumPy and SciPy, dipolar sum over the spin density: 3 s on 4 vCPUs (Intel Xeon).", "r²SCAN single point with force-theorem magnetic anisotropy, continued from the converged state, 2 runs (4 atoms, 686 k-points, spin-polarised): 3.7 min (5,488-point k-mesh for the non-self-consistent bands) and 7.3 min (18,522-point k-mesh for the non-self-consistent bands) on 4 vCPUs (Intel Xeon).", "Together these used 46 vCPU-minutes."]}}